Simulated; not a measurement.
{"formula": "TlBiP2S6", "space_group": "P2_1", "property": "orbital make-up of the electronic states", "method": {"name": "r²SCAN, with Löwdin's projections of the states", "program": "our DFT code", "known_error": "In our tests on 61 crystals, our DFT code and VASP agreed within 0.05 eV on a centre and 1 point on a share nine times in ten, but another choice of orbitals often changes a share by 10 to 60% of itself, and typically moves a centre by 0.1 eV, or by 0.3 for an early metal's d and 0.7 for a metal's p."}, "notes": ["Our DFT code projects the states on free atoms' orbitals, made orthogonal by Löwdin's method, and our own script averages over energy, so counts and shares are approximate.", "A shell's centre is the mean energy of the middle 80% of its filled states, over all its element's atoms, and its marks are the means around their 10% and 90% points. Its count includes its share of the bonds, so a formally empty shell has one too.", "Energies are from the valence-band top, and states are counted down to −17 eV. A shell may have gaps between its marks, so its centre is a mean and needn't be a level. Weight in a distant band can pull a mark far out, and the centre too.", "The shares of the highest filled and the lowest empty state are means over any states that are degenerate with them. Those within 0.3 eV can differ, since a flatter band nearby can outweigh that state.", "The rest of the states lies in shells that aren't named, such as most elements' outer s, or in no orbital, as between the atoms.", "These states are calculated without spin–orbit coupling, which would split Bi 6p and Tl 6p.", "The remaining notes are on the crystal's structure and ground state.", "Without spin–orbit coupling, the gap in r²SCAN of a compound of Pb, Bi or Po can be far wider than the real one, as it is in PbTe and Bi₂Te₃.", "With spin–orbit coupling a gap in r²SCAN is usually too narrow, so it needn't be nearer the real one than the gap without."], "values": {"filled_shells": {"Tl 6s": {"electrons_per_atom": 2.0, "centre_eV": -3.59, "lower_mark_eV": -5.3, "upper_mark_eV": -0.5}, "Tl 6p": {"electrons_per_atom": 0.8, "centre_eV": null, "lower_mark_eV": null, "upper_mark_eV": -0.9}, "Bi 6s": {"electrons_per_atom": 2.0, "centre_eV": -10.15, "lower_mark_eV": -12.8, "upper_mark_eV": -4.2}, "Bi 6p": {"electrons_per_atom": 2.1, "centre_eV": null, "lower_mark_eV": null, "upper_mark_eV": -1.8}, "P 3p": {"electrons_per_atom": 2.9, "centre_eV": null, "lower_mark_eV": null, "upper_mark_eV": -2.7}, "S 3p": {"electrons_per_atom": 4.5, "centre_eV": -2.33, "lower_mark_eV": -6.0, "upper_mark_eV": -0.5}}, "shares_within_0.3_eV_of_the_valence_band_top_percent": {"S 3p": 78, "Tl 6s": 12, "P 3p": 3, "Bi 6p": 1, "Tl 6p": 1, "the rest": 5}, "shares_within_0.3_eV_of_the_conduction_band_bottom_percent": {"Bi 6p": 51, "S 3p": 24, "P 3p": 6, "Tl 6p": 5, "the rest": 14}, "shares_of_the_highest_filled_state_percent": {"S 3p": 75, "Tl 6s": 19, "P 3p": 1, "the rest": 4}, "shares_of_the_lowest_empty_state_percent": {"Bi 6p": 52, "S 3p": 19, "P 3p": 9, "Tl 6p": 6, "the rest": 14}}, "structure": {"cell": {"a": 6.684, "b": 7.519, "c": 9.936, "beta": 91.58}, "sites": [["Tl", "2a", 0.1944, 0, 0.0021], ["Bi", "2a", 0.2924, 0.2601, 0.4838], ["P", "2a", 0.1895, 0.7151, 0.3272], ["P", "2a", 0.3004, 0.4904, 0.2006], ["S", "2a", 0.071, 0.3017, 0.7521], ["S", "2a", 0.0903, 0.3001, 0.2304], ["S", "2a", 0.1546, 0.601, 0.5143], ["S", "2a", 0.3309, 0.5732, 0.0143], ["S", "2a", 0.411, 0.9034, 0.328], ["S", "2a", 0.4473, 0.9111, 0.692]], "relaxed_in": "r²SCAN", "starting_structure": "a measured one from the Crystallography Open Database"}, "ground_state": {"method": "r²SCAN", "program": "our DFT code", "energy_above_hull_meV_per_atom": 0, "magnetic_order": "none"}, "notes_on_the_results": {"notes": ["Part of Tl 6p lies far down, among the s bands, which pull its lower mark down to −13.8 eV, and can pull its centre too, which comes out at −3.86 eV, so neither is given as a value.", "Part of Bi 6p lies far down, among the s bands, which pull its lower mark down to −10.9 eV, and can pull its centre too, which comes out at −3.92 eV, so neither is given as a value.", "Part of P 3p lies far down, among the s bands, which pull its lower mark down to −13.1 eV, and can pull its centre too, which comes out at −7.06 eV, so neither is given as a value."]}, "run_times": {"this_property": ["Our DFT code, r²SCAN single point with density of states (20 atoms, 48 k-points, 432-point k-mesh for the density of states): 2.9 min on 16 vCPUs (AMD EPYC)."]}}